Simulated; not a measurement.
{"formula": "KNaTlSb", "space_group": "F-43m", "property": "band gap", "method": {"name": "HSE06, without phonons or spin–orbit coupling, but for the values that name the coupling", "program": "dft", "known_error": "In our tests on 27 semiconductors to which it gave under 1 eV, HSE06 missed the measured gap by 0.2 eV on average."}, "notes": ["HSE06's band edges were sought on its k-mesh, at points where the ground state's bands lie at or near their edges, and where its own levels pointed to a narrower gap. So a place that symmetry doesn't fix is usually taken from those bands, and is only rough.", "The change that spin–orbit coupling makes to the gap is from HSE06 made self-consistent with it.", "The gap with the coupling is the one to compare with measurement.", "In our tests on 16 gaps under 4 eV, HSE06 with the coupling was 0.2 eV narrower than measured on average, and it can be 1 eV narrower in an ionic crystal.", "Coordinates of k are in the reciprocal axes of the conventional cell."], "structure": {"cell": {"a": 7.866}, "sites": [["K", "4a", 0, 0, 0], ["Na", "4c", 0.25, 0.25, 0.25], ["Tl", "4d", 0.75, 0.75, 0.75], ["Sb", "4b", 0.5, 0.5, 0.5]], "relaxed_in": "r²SCAN+rVV10", "starting_structure": "a calculated one from the Alexandria database"}, "values": {"band_gap_eV": 0.34, "gap_type": "indirect", "valence_top_at": "W", "conduction_bottom_at": "X", "least_direct_gap_eV": 1.34, "least_direct_gap_at": "near k = (0.36, 0.01, 0)", "band_gap_with_spin_orbit_eV": 0.08, "least_direct_gap_with_spin_orbit_eV": 1.11}, "ground_state": {"method": "r²SCAN+rVV10", "program": "dft", "energy_above_hull_meV_per_atom": 75, "band_gap_eV": 0.32, "band_gap_with_spin_orbit_eV": 0.0, "magnetic_order": "none"}, "run_times": {"this_property": ["HSE06 single point with band energies, 2 runs (4 atoms, bands at 3 k-points): 6 s (3×3×3 k-mesh) and 11 s (5×5×5 k-mesh) on 16 vCPUs (Intel Xeon).", "HSE06+SOC single point with band energies (4 atoms, 3×3×3 k-mesh, bands at 3 k-points): 36 s on 16 vCPUs (Intel Xeon).", "Together these used 14 vCPU-minutes."]}}